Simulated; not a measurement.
{"title": "A matched pair for the selective deposition of Ru: Ru(tmm)(CO)₃, with no inhibitor, on Ru(0001) and on TiO₂", "precursor": "Ru(tmm)(CO)₃ [tricarbonyl(trimethylenemethane)ruthenium]", "co-reactant": "H₂ [hydrogen]", "series": ["Selective deposition: each precursor, with no inhibitor, on two surfaces. The first is bare Ru(0001), and the second is amorphous TiO₂ with 4.1 OH per nm²", "Selective deposition: Ru(tmm)(CO)₃ [tricarbonyl(trimethylenemethane)ruthenium], with no inhibitor, on two surfaces. The first is bare Ru(0001), and the second is each member in turn"], "method": "Plane-wave PAW DFT, on periodic slabs. Learned potentials quenched any glass and proposed the poses and paths, and r²SCAN+rVV10 refined the lowest, so it gives the structures, bond lengths and charges. The other functionals' energies are single points on those structures, with hybrids only where the slab has a gap. A lower pose or path may exist, and only a few sorts of first reaction were searched.", "known_errors": "Such calculations failed our test of whether they predict a measured selectivity. A kinetic rule, which we fixed beforehand, turned their energies into a call of growth on one surface, on the other, or with no selectivity. It was right for 22 of 50 published cases (44%), where always saying “no selectivity” is right for 25. Of the 25 selective cases it got 6 and had 3 backwards, and it called 9 of the other 25 selective. Where all the functionals agreed it was right for 19 of 38. On 24 further cases it got 11, as does that same guess. This tests the slabs, the energies and that rule together, and says nothing of any one energy's accuracy. The simpler comparisons of rates that are given here weren't tested themselves, and neither they nor the methods' agreement should be read as a forecast of whether or where a film grows. Each surface is one small, ideal patch, which is taken to stay as it is. A rate is that of the most reactive site that was found, however scarce, so a face with few such sites can seem as reactive as one with many. Steps, grain boundaries, dirt, later reactions, the precursor's decomposition in the gas and the growth of nuclei are left out, so a ratio of first steps' rates isn't a film's selectivity. This method's transition states missed our check against measurements: r²SCAN+rVV10 put 18 of 19, mostly of small molecules on silicon and metals, lower against the gas than experiments do, and was off by 0.38 eV on average (76% of their mean size, or 3.7 decades in a rate at 250 °C), and rev-vdW-DF2 by 0.30 eV (59%). A second check judged r²SCAN+rVV10's mean errors by pass marks that we fixed beforehand. Its measurements are mostly of small molecules, and its desorptions mostly of weakly bound ones, near 200 K. The 55 free-energy barriers to desorption from metals were 22% off, mostly too high, which passes, but is no better than guessing one value for all (rev-vdW-DF2 was 30% off, mostly too low, and misses). Without Au and Ag r²SCAN+rVV10's error is 32%, which would miss. The 31 on bare oxides and graphite were 18% off, which passes (rev-vdW-DF2 was 29% off, and misses). The 20 prefactors of desorption were 1.5 decades off, mostly too high, which only just passes, but is no better than guessing one value for all. The 16 free-energy barriers to a first reaction on metals were 26% off, mostly too low, which misses (rev-vdW-DF2 was 26% off, mostly too low, and misses). The 14 free-energy barriers to a layer's decomposition on metals were 51% off, mostly too high, which misses, and is no better than guessing one value for all (rev-vdW-DF2 was 50% off, and misses). The worst was four times too high, in a perfect layer that left its fragments no free site, and 3 more layers gave no value. The 10 chances that a precursor reacts at a collision were 4.2 decades off, too high in 8, which misses, and is no better than guessing one value for all (rev-vdW-DF2 was 4.0 decades off, too high in 8, and misses). About half of those references are our estimates from the dose that saturates a face, whereas the calculation is for its best site. The 12 chances that H₂ or CH₄ reacts at a collision with a metal were 1.6 decades off, too high in 12, which passes (rev-vdW-DF2 was 1.0 decades off, too high in 10, and passes). The 43 full layers' densities were 27% off, which misses. On metals the outcome was right for 42 of 43 molecules that react on heating, and 18 of 27 that leave whole, which misses. Another 5 of its slowest cases hadn't ended. No rate was checked for a precursor of Mo, Ru or Hf, on a native oxide, or for any precursor on a layer.", "definitions": "Energies are electronic ones, in eV, with no zero-point term. A binding energy, a top and a reaction energy count from the surface and the molecule apart, and are negative where they lie lower. A reaction's top is its highest saddle, or what stands in for one, and its products may lie higher still. Its barrier is that top above the whole molecule's bound state, as it's given. No barrier was searched between that state and the gas or a path's start, so the desorption barrier is taken as the binding's size. A reaction's values are those of the site where its path was followed, and its product may lie lower at another. A table of the fastest reaction's rates takes each method's own fastest at each temperature. A star marks what is bound to the surface, and ·H a molecule or ligand that has taken up a hydrogen.", "rates": {"about": "Rates are by transition-state theory, from each named method's energies on r²SCAN+rVV10's structures, with a value for each temperature. The spread is the range of the methods' logarithms. rev-vdW-DF2 and optB88-vdW are close kin, so their agreement shows little. Gases are ideal, with their translation, rigid rotation, symmetry number and spin. Calculated vibrations are r²SCAN+rVV10's harmonic ones, of the whole molecule and of the surface's light atoms that it engages. A small imaginary one counts as real, and any under 50 cm⁻¹ is raised to that. Estimated vibrations come from a rule of ours, which turns a gas's rigid motions into soft vibrations and is fitted to calculated ones, so their prefactors are only typical ones. On 919 calculated states, most of them outside that fit, it misses the free energy's thermal part by 12% on average (about 13-fold in a rate at 280 °C), and by far more with bulky ligands, so it's shifted to match a like calculated state where there is one. Every site is taken to cover 0.2 nm², to match the calculated one, to ignore its neighbours and to trap each molecule that strikes it while it's empty. Desorption follows from that by detailed balance. “At once” marks a constant over kT/h, about 10¹³ s⁻¹, where this theory fails and no spread is given. A reaction's rate is how fast an unreacted site is converted for good, if that were its only reaction. A product can fall back until its by-product leaves, or until a further step uses it up, which is assumed to take a second. Only the time that a site spends unreacted is counted, so a rate can exceed that step's. An H atom that splits off an arriving molecule on a metal is assumed not to return. The rate includes the wait for a molecule, so it can't exceed the collisions, and methods that all reach that limit may still differ on the barrier. Tunnelling, other conformers and a weakly bound molecule's free gliding are left out, so the spread isn't the whole error. These are single steps on an ideal face, and not rates of growth.", "celsius": [150, 250, 350], "pressures_Pa": {"precursor": 10, "co-reactant": 100}}, "surfaces": {"Ru(0001)": {"is": "bare Ru(0001)", "work_function_eV": {"r²SCAN+rVV10": 5.15}}, "TiO₂": {"is": "amorphous TiO₂ with 4.1 OH per nm²", "note": "This is one patch of 1.5 nm² of one glass, whose sites differ from each other and from other patches'. It has a hollow about 5 Å deep. In r²SCAN+rVV10 its three water molecules gain 1.35, 1.05 and 0.44 eV in turn, so the last is too weakly bound to stay even in moist air, and the second would probably desorb in a hot, dry reactor.", "slab's_band_edges_from_the_vacuum_eV": {"r²SCAN+rVV10": {"highest_filled": -7.81, "lowest_empty": -4.6}, "HSE06-D3(BJ)": {"highest_filled": -8.55, "lowest_empty": -4.15}}}}, "precursor_on_the_clean_surfaces": {"Ru(0001)": {"cell": "1.01 nm², 64 atoms before the gas, 3×3 k-points and 540 eV", "doubts": ["Some of these results are doubtful; see the notes after them."], "whole_molecule": {"held_by": "10 bonds between its C and the face's Ru, 3 bonds between its Ru and the face's Ru and 1 bond between its O and the face's Ru", "shortest_distances_Å": {"its C to the face's Ru": 2.0, "its Ru to the face's Ru": 2.66, "its O to the face's Ru": 2.19}, "its_most_stretched_bond": "Ru–C, by 61%", "bader_charge_of_the_bound_molecule_e": -1.39, "binding_energy_eV": {"r²SCAN+rVV10": -4.17, "rev-vdW-DF2": -3.54, "optB88-vdW": -3.2, "spread": "0.97 eV (23%)"}, "vibrations": "calculated", "desorption": {"log10_prefactor_per_second_at_250_C": 18.9, "log10_rate_constant_per_second": {"r²SCAN+rVV10": [-32.3, -22.5, -15.8], "rev-vdW-DF2": [-24.7, -16.3, -10.7], "optB88-vdW": [-20.7, -13.1, -8.0], "spread": [11.6, 9.4, 7.8]}}}, "fastest_reaction_by_r²SCAN+rVV10_at_250_C": {"equation": "Ru(tmm)(CO)₃ → C₇H₅O₃Ru* + H*, by C–H scission", "doubts": ["Its top is the highest structure on the lowest way through all that DFT's search calculated, and may be no true saddle.", "Some of these results are doubtful; see the notes after them."], "sort": "scission of one of its C–H bonds", "lengths_at_its_top_Å": {"C–H, parting": 1.57}, "bader_charge_of_the_gas's_atoms_at_its_end_e": -1.74, "barrier_eV": {"r²SCAN+rVV10": 0.26, "rev-vdW-DF2": 0.26, "optB88-vdW": 0.31, "spread": "0.05 eV (19%)"}, "top_eV": {"r²SCAN+rVV10": -3.91, "rev-vdW-DF2": -3.27, "optB88-vdW": -2.89, "spread": "1.02 eV (26%)"}, "reaction_energy_eV": {"r²SCAN+rVV10": -4.55, "rev-vdW-DF2": -3.88, "optB88-vdW": -3.49, "spread": "1.06 eV (23%)"}, "vibrations": "calculated", "log10_prefactor_per_second_at_250_C": 13.1, "notes_on_the_results": {"doubts": ["An approximate top stands in for its transition state, so its rate is rough."]}}, "log10_rate_of_the_fastest_reaction_per_site_per_second": {"r²SCAN+rVV10": [4.2, 4.2, 4.1], "rev-vdW-DF2": [4.2, 4.2, 4.1], "optB88-vdW": [4.2, 4.2, 4.1], "spread": [0.0, 0.0, 0.0]}, "other_reactions": [{"equation": "Ru(tmm)(CO)₃ → Ru(tmm)(CO)₂* + CO*", "doubts": ["Some of these results are doubtful; see the notes after them."], "r²SCAN+rVV10": {"top_eV": -3.94, "reaction_energy_eV": -4.26}, "notes_on_the_results": {"doubts": ["At 250 °C its product mostly falls back.", "Its top has no imaginary vibration among the atoms that were moved, so it's very flat, or needs more of the face to move.", "Its reaction energy is that of a lower form of the product, to which no way was calculated."]}}], "notes_on_the_results": {"doubts": ["The bound molecule has a bond far longer than in the gas (Ru–C, by 61%), so it's only loosely called whole. Its binding, and the barriers that count from it, are those of a molecule that has already opened or partly come apart."]}}, "TiO₂": {"cell": "1.46 nm², 117 atoms before the gas, 1×1 k-points and 540 eV", "whole_molecule": {"held_by": "1 hydrogen bond between its O and the face's H", "shortest_distances_Å": {"its O to the face's H": 2.29}, "bader_charge_of_the_bound_molecule_e": 0.0, "binding_energy_eV": {"r²SCAN+rVV10": -0.84, "rev-vdW-DF2": -0.67, "optB88-vdW": -0.98, "HSE06-D3(BJ)": -1.03, "ωB97M-V": -0.87, "spread": "0.36 eV (43%)"}, "vibrations": "calculated", "desorption": {"log10_prefactor_per_second_at_250_C": 17.2, "log10_rate_constant_per_second": {"r²SCAN+rVV10": [8.5, 10.2, 11.3], "rev-vdW-DF2": [10.5, 11.8, 12.6], "optB88-vdW": [6.8, 8.8, 10.1], "HSE06-D3(BJ)": [6.3, 8.4, 9.8], "ωB97M-V": [8.1, 9.9, 11.0], "spread": [4.2, 3.4, 2.8]}}}, "fastest_reaction_by_r²SCAN+rVV10_at_250_C": {"equation": "O–H* + Ru(tmm)(CO)₃ → O–Ru(CO)₃(tmm·H)*", "doubts": ["Some of these results are doubtful; see the notes after them."], "sort": "addition of the face's O–H to its tmm ligand and its Ru", "lengths_at_its_top_Å": {"O–H, parting": 0.98, "H–C, forming": 2.0, "Ru–O, forming": 2.68}, "bader_charge_of_the_gas's_atoms_at_its_end_e": 0.75, "barrier_eV": {"r²SCAN+rVV10": 1.13, "rev-vdW-DF2": 1.03, "optB88-vdW": 1.08, "HSE06-D3(BJ)": 1.25, "spread": "0.22 eV (19%)"}, "top_eV": {"r²SCAN+rVV10": 0.29, "rev-vdW-DF2": 0.35, "optB88-vdW": 0.1, "HSE06-D3(BJ)": 0.22, "spread": "0.25 eV (86%)"}, "reaction_energy_eV": {"r²SCAN+rVV10": -1.5, "rev-vdW-DF2": -1.31, "optB88-vdW": -1.67, "HSE06-D3(BJ)": -1.63, "spread": "0.36 eV (24%)"}, "vibrations": "calculated", "log10_prefactor_per_second_at_250_C": 12.4, "notes_on_the_results": {"doubts": ["Its reaction energy is that of a lower form of the product, to which no way was calculated."]}}, "log10_rate_of_the_fastest_reaction_per_site_per_second": {"r²SCAN+rVV10": [-4.9, -4.1, -3.7], "rev-vdW-DF2": [-5.7, -4.8, -4.7], "optB88-vdW": [-2.6, -2.3, -2.2], "HSE06-D3(BJ)": [-4.1, -3.5, -3.1], "spread": [3.1, 2.5, 2.5]}, "other_reactions": [{"equation": "Ru(tmm)(CO)₃ → Ru(tmm)(CO)₂* + CO", "doubts": ["Some of these results are doubtful; see the notes after them."], "r²SCAN+rVV10": {"top_eV": 0.98, "reaction_energy_with_the_by_product_in_the_gas_eV": 0.86, "the_same_with_the_product_settled_to_a_lower_form_which_the_rates_do_not_use_eV": 0.73}, "notes_on_the_results": {"doubts": ["Another proposed path, which might be lower, came to nothing in DFT."]}}]}}, "co_reactant_on_the_clean_surface": {"Ru(0001)": {"cell": "1.01 nm², 64 atoms before the gas, 3×3 k-points and 510 eV", "doubts": ["Some of these results are doubtful; see the notes after them."], "whole_molecule": {"held_by": "2 bonds between its H and the face's Ru", "shortest_distances_Å": {"its H to the face's Ru": 1.7}, "its_most_stretched_bond": "H–H, by 28%", "bader_charge_of_the_bound_molecule_e": -0.07, "binding_energy_eV": {"r²SCAN+rVV10": -0.68, "rev-vdW-DF2": -0.51, "optB88-vdW": -0.43, "spread": "0.25 eV (37%)"}, "vibrations": "calculated", "desorption": {"log10_prefactor_per_second_at_250_C": 14.7, "log10_rate_constant_per_second": {"r²SCAN+rVV10": [7.1, 8.5, 9.5], "rev-vdW-DF2": [9.1, 10.2, 10.9], "optB88-vdW": [10.1, 11.0, 11.6], "spread": [3.0, 2.5, 2.1]}}}, "fastest_reaction_by_r²SCAN+rVV10_at_250_C": {"equation": "H₂ → H* + H*", "doubts": ["Some of these results are doubtful; see the notes after them."], "sort": "scission of its H–H bond", "lengths_at_its_top_Å": {"H–H, parting": 1.17}, "bader_charge_of_the_gas's_atoms_at_its_end_e": -0.56, "barrier_eV": {"r²SCAN+rVV10": 0.02, "rev-vdW-DF2": 0.03, "optB88-vdW": 0.04, "spread": "0.02 eV"}, "top_eV": {"r²SCAN+rVV10": -0.66, "rev-vdW-DF2": -0.48, "optB88-vdW": -0.38, "spread": "0.28 eV (42%)"}, "reaction_energy_eV": {"r²SCAN+rVV10": -1.38, "rev-vdW-DF2": -1.17, "optB88-vdW": -1.04, "spread": "0.34 eV (25%)"}, "vibrations": "calculated", "notes_on_the_results": {"doubts": ["By r²SCAN+rVV10 at 250 °C its H could return within a second, so its rate holds only if that H is carried off."]}}, "log10_rate_of_the_fastest_reaction_per_site_per_second": {"r²SCAN+rVV10": [6.3, 6.2, 6.2], "rev-vdW-DF2": [6.3, 6.2, 6.2], "optB88-vdW": [6.3, 6.2, 6.2], "spread": [0.0, 0.0, 0.0]}, "notes_on_the_results": {"doubts": ["The bound molecule has a bond far longer than in the gas (H–H, by 28%), so it's only loosely called whole."]}}}, "co_reactant_on_what_the_precursor_leaves_at_250_C": {"TiO₂": {"the_fragment": "It's the product of O–H* + Ru(tmm)(CO)₃ → O–Ru(CO)₃(tmm·H)*. The fragment is taken as given. By r²SCAN+rVV10 at 250 °C and 10 Pa it forms at 10^-4.1 s⁻¹ for each site, and falls back at 10^-3.2 s⁻¹. ·H₂ marks a ligand that has taken up two hydrogens. An atom that is called the face's may be the fragment's.", "cell": "1.46 nm², 134 atoms before the gas, 1×1 k-points and 540 eV", "doubts": ["Some of these results are doubtful; see the notes after them."], "whole_molecule": {"held_by": "no bond or hydrogen bond, going by distances", "shortest_distances_Å": {"its H to the face's Ti": 2.74}, "bader_charge_of_the_bound_molecule_e": 0.0, "binding_energy_eV": {"r²SCAN+rVV10": -0.1, "rev-vdW-DF2": -0.04, "optB88-vdW": -0.1, "HSE06-D3(BJ)": -0.1, "ωB97M-V": -0.12, "spread": "0.08 eV (80%)"}, "vibrations": "calculated", "desorption": {"log10_rate_constant_per_second": {"r²SCAN+rVV10": ["at once", "at once", "at once"], "rev-vdW-DF2": ["at once", "at once", "at once"], "optB88-vdW": ["at once", "at once", "at once"], "HSE06-D3(BJ)": ["at once", "at once", "at once"], "ωB97M-V": ["at once", "at once", "at once"]}}}, "fastest_reaction_by_r²SCAN+rVV10_at_250_C": {"equation": "Ru(CO)₃(tmm·H)* + H₂ → RuH(CO)₃(tmm·H)* + H*, with that H on an atom that held the fragment, and then RuC₇H₈O₃ leaves to the gas", "doubts": ["Some of these results are doubtful; see the notes after them."], "sort": "scission of its H–H bond across the fragment's bond to the face", "lengths_at_its_top_Å": {"H–H, parting": 0.77, "H–O, forming": 1.92, "Ru–H, forming": 2.36}, "desorption_barrier_of_the_by_product_eV": {"r²SCAN+rVV10": 0.88, "rev-vdW-DF2": 0.72, "optB88-vdW": 1.04, "HSE06-D3(BJ)": 1.08, "ωB97M-V": 0.95, "spread": "0.36 eV (41%)"}, "vibrations": "calculated", "log10_prefactor_per_second_at_250_C": 12.1, "notes_on_the_results": {"doubts": ["Its by-product was taken away and the rest relaxed. A short scan of any bond that held it met nothing harder than the reaction itself, but no saddle was searched for, so the rate is an upper limit.", "A path with a saddle 0.16 eV lower was passed over, for its poorer product or its other stages."]}}, "other_reactions": [{"equation": "Ru(CO)₃(tmm·H)* + H₂ → RuH(CO)₃* + tmm·H₂"}, {"equation": "Ru(CO)₃(tmm·H)* + H₂ → Ru(CO)₂(tmm·H)(H₂)* + CO", "doubts": ["Some of these results are doubtful; see the notes after them."], "notes_on_the_results": {"doubts": ["Another proposed path, which might be lower, came to nothing in DFT."]}}], "notes_on_the_results": {"doubts": ["D3's coefficients for Ru switch near these structures, by a step of about 0.09 eV for each such atom, so HSE06-D3(BJ)'s values are less sure."]}}}, "comparison": {"about": "These are calculated steps on ideal slabs, and no forecast of whether or where a film grows, even where the methods agree. A rule that we built on such steps called 22 of 50 published cases of selective deposition rightly (44%), where always saying “no selectivity” gets 25. What follows comes from the same states as the rates above. The precursor's uptake is how often an empty site gains it for at least a second. Where the bound molecule stays that long, every collision is assumed to count, less any that a calculated saddle before that state turns back. Otherwise it's the collisions times the chance of its likeliest reaction that leaves its central atom there. It has a range where a product can fall back or carry that atom off, or where the whole molecule, if it ignored its neighbours, would fill most sites but leaves within a second, as the further step that uses that state up takes a second or no time. Where r²SCAN+rVV10 has a by-product leave within that second, its calculated exit is the further step, and gives no range.", "log10_of_the_precursor's_uptake_on_Ru(0001)_over_that_on_TiO₂": {"r²SCAN+rVV10": [9.1, 8.3, 7.8], "rev-vdW-DF2": [9.9, 8.9, 8.8], "optB88-vdW": [6.9, 6.5, 6.3], "spread": [3.0, 2.4, 2.5]}, "at_250_C": "By r²SCAN+rVV10, on Ru(0001) the precursor binds by 4.2 eV and stays, and is assumed to be taken up at every collision, which is an upper limit, as any barrier on its way in is left out. On Ru(0001) its bound state already has a bond far longer than in the gas, and so is partly reacted. On TiO₂ the precursor is taken up by reacting (O–H* + Ru(tmm)(CO)₃ → O–Ru(CO)₃(tmm·H)*), at about 10^-4 s⁻¹. Its calculated uptake is at least tenfold faster on Ru(0001) by all 3 methods."}}